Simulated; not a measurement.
{"formula": "MgFeGe4", "space_group": "I4/mcm", "property": "magnetocrystalline anisotropy and orbital moments", "method": {"name": "r²SCAN with spin–orbit coupling, in the projected form, by second variation, summed by tetrahedra", "program": "dft", "known_error": "On 20 ferromagnetic metals in our tests, given their measured structures and orders, it had the measured easy direction for 16 and the anisotropy constant within a factor of two for 10, but another order can reverse its sign. r²SCAN has no unique form for spins that can tilt. On 60 random magnets with small cells, in the DFT code but with smearing, older PAW data and coarser k-meshes, the spin–orbit part in its multicollinear form, which we trust less, differed from the projected form's by a median of 21%, and had the other sign for 6. In the projected form, second variation came within 10% of self-consistent runs for 56 of the 58 of those that had both."}, "notes": ["The anisotropy is for 0 K, and includes the dipolar energy. We haven't tested the orbital moments against measurements.", "The remaining notes are on the crystal's structure and ground state.", "r²SCAN puts the magnetic metals Cr, Fe and Co too low in energy beside many of their compounds, so one that has been made can seem unstable, most of all where that element is among its competing phases.", "r²SCAN can give a metal moments that are too large, or that the real one lacks, and can choose the wrong order."], "structure": {"cell": {"a": 6.053, "c": 10.766}, "sites": [["Mg", "4c", 0, 0, 0], ["Fe", "4a", 0, 0, 0.25], ["Ge", "16l", 0.1511, 0.6511, 0.1496]], "relaxed_in": "r²SCAN", "starting_structure": "a guess, made by putting other elements into a structure that a learned potential had relaxed, and scaling its cell"}, "values": {"anisotropy_constant_MJ_per_m3": -0.31, "anisotropy_energy_meV_per_magnetic_atom": -0.19, "easy_plane_at_right_angles_to": "c", "direction_is_clear_of_the_k_point_error": true, "orbital_moments_μB": {"spins along c": {"Fe": 0.02}, "spins along a": {"Fe": 0.044}}}, "ground_state": {"method": "r²SCAN", "program": "dft", "energy_above_hull_meV_per_atom": 192, "magnetic_order": "antiferromagnetic"}, "notes_on_the_results": {"notes": ["In the calculated order, spins are parallel out to 4.28 Å, and opposed in all of the Fe–Fe pairs at 5.38 Å and in none at 6.05 Å. The real crystal's pattern can be another.", "Spin–orbit coupling is added to the collinear state by second variation. In r²SCAN the spin moments within atomic spheres are Fe ±1.18, Ge ±0.03 μB.", "The spins lie in the plane at right angles to c. Along c they cost 0.193 meV per magnetic atom more, so K = −0.313 MJ/m³, to within about 0.008 from the k-points and how they are summed.", "In meV per magnetic atom, the energy along a less that along c is made of −0.192 from spin–orbit coupling in second variation with smearing, +0.002 from removing the smearing and −0.003 from the dipolar fields between the atoms (without a sample's shape). Half the change in each element's spin–orbit energy is Mg +0.000, Fe −0.095, Ge −0.098. That splits what two elements cause together equally between them, and would add up to the first part if second order were exact.", "Orbital moments are means over a site's atoms, projected on orthogonalised (Löwdin) atomic orbitals, in second variation, and positive where parallel to the atom's spin.", "The dipolar part is summed over the spin density of the run without spin–orbit coupling. It leaves out each atom's field on itself, taking an atom to be all the points that lie nearest to it.", "In its projected form, r²SCAN sees the spin density only along the direction that is being tested, so a tilt of the spins away from that direction has no exchange field.", "The finest k-mesh has 864 points. The directions' energies are summed on it by tetrahedra, which have no smearing but converge more slowly with the k-mesh. The density, the spin and orbital moments and the elements' shares have a Gaussian smearing of 0.1 eV. The PAW data and the cutoff, of 561 eV, are the defaults of the DFT code."]}, "run_times": {"this_property": ["r²SCAN single point (24 atoms, 108 k-points, spin-polarised): 21 s on 8 vCPUs (Intel Xeon).", "NumPy and SciPy, dipolar sum over the spin density: 7 s on 8 vCPUs (Intel Xeon).", "r²SCAN single point with force-theorem magnetic anisotropy, continued from the converged state (24 atoms, 108 k-points, 864-point k-mesh for the non-self-consistent bands, spin-polarised): 4.9 min on 8 vCPUs (Intel Xeon).", "Together these used 43 vCPU-minutes."]}}